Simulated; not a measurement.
{"series": "Core levels of the products of the adsorption of F2 on the hydroxylated (100) faces of Si and Ge", "what_changes": "the share of Ge", "about": "These values are gathered from the members' own records, and the series may have further members that aren't given here. A pair of members is compared in the methods that have both. The methods disagree on it if two put it in opposite orders, each by more than any stated margin, and it's otherwise too close to tell if one is within that margin. Signs are counted likewise. A percentage is null where the mean size is within the margin. Agreement between methods doesn't show that they're right.", "quantities": [{"quantity": "F 1s binding energy from the clean face's vacuum level, in eV", "methods_and_checks": ["Plane-wave PAW DFT in VASP 6.6.1, as the difference of total energies with and without a core hole, corrected on a surface for the hole's periodic images. Each functional takes the same structure, which r²SCAN+rVV10 in our DFT code relaxed, mostly from a learned potential's proposal. Each element's binding energies are tied to one measured line, so the functionals' agreement on their size shows little, and it's their changes between members that test them. The runs have a frozen core, and on our test molecules r²SCAN's 2p shifts of Al, Si, P and S were on average 6 to 7% larger than all-electron PySCF's, by up to 0.6 eV, and some metals' were off by as large a share or more. A small shift whose initial- and final-state parts nearly cancel can be off by a larger one. A member with unlike atoms of an element gives the sort that its note names. Unless the quantity names an element, that atom can be of another element from one member to the next, as the one that binds comes first. Outside metals each face has its own zero, its vacuum level, so a change of binding energy between faces includes that of their potentials, and spectra wouldn't show it as it stands. Members can differ in their site and coverage, and their own records have the known errors."], "members": [{"member": "Si(100)-(2×1), with one OH and one H on each dimer, and every OH on the same side of the row", "note": "1s of F, bonded to Si of the surface", "r²SCAN": 690.06, "HSE06": 689.99, "PBEsol": 690.0}, {"member": "Si₀.₅Ge₀.₅(100), with OH on each dimer's Si and H on its Ge, on alternate sides of the row", "note": "1s of F, bonded to Si of the surface", "r²SCAN": 690.66, "HSE06": 690.58, "PBEsol": 690.59}, {"member": "Ge(100)-(2×1), with one OH and one H on each dimer, and every OH on the same side of the row", "note": "1s of F, bonded to Ge of the surface", "r²SCAN": 689.12, "HSE06": 689.08, "PBEsol": 689.1}], "agreement": {"margin": 0.1, "all methods": {"on_each_member's_sign": {"agree": 3, "disagree": 0}, "on_each_pair's_order": {"agree": 3, "disagree": 0}}, "HSE06 against r²SCAN": {"on_each_member's_sign": {"agree": 3, "disagree": 0}, "on_each_pair's_order": {"agree": 3, "disagree": 0}, "mean_difference": -0.0633, "mean_absolute_difference_as_percent_of_the_mean_size": 0.0, "mean_absolute_difference_in_changes_between_members_as_percent_of_their_mean_size": 2.6}, "PBEsol against r²SCAN": {"on_each_member's_sign": {"agree": 3, "disagree": 0}, "on_each_pair's_order": {"agree": 3, "disagree": 0}, "mean_difference": -0.05, "mean_absolute_difference_as_percent_of_the_mean_size": 0.0, "mean_absolute_difference_in_changes_between_members_as_percent_of_their_mean_size": 3.2}}}, {"quantity": "shift from free F2's F bonded to F, in eV", "methods_and_checks": ["Plane-wave PAW DFT in VASP 6.6.1, as the difference of total energies with and without a core hole, corrected on a surface for the hole's periodic images. Each functional takes the same structure, which r²SCAN+rVV10 in our DFT code relaxed, mostly from a learned potential's proposal. Each element's binding energies are tied to one measured line, so the functionals' agreement on their size shows little, and it's their changes between members that test them. The runs have a frozen core, and on our test molecules r²SCAN's 2p shifts of Al, Si, P and S were on average 6 to 7% larger than all-electron PySCF's, by up to 0.6 eV, and some metals' were off by as large a share or more. A small shift whose initial- and final-state parts nearly cancel can be off by a larger one. A member with unlike atoms of an element gives the sort that its note names. Unless the quantity names an element, that atom can be of another element from one member to the next, as the one that binds comes first. Outside metals each face has its own zero, its vacuum level, so a change of binding energy between faces includes that of their potentials, and spectra wouldn't show it as it stands. Members can differ in their site and coverage, and their own records have the known errors."], "members": [{"member": "Si(100)-(2×1), with one OH and one H on each dimer, and every OH on the same side of the row", "note": "1s of F, bonded to Si of the surface; counted from free F2's F bonded to F", "r²SCAN": -6.69, "HSE06": -6.74, "PBEsol": -6.84}, {"member": "Si₀.₅Ge₀.₅(100), with OH on each dimer's Si and H on its Ge, on alternate sides of the row", "note": "1s of F, bonded to Si of the surface; counted from free F2's F bonded to F", "r²SCAN": -6.09, "HSE06": -6.15, "PBEsol": -6.26}, {"member": "Ge(100)-(2×1), with one OH and one H on each dimer, and every OH on the same side of the row", "note": "1s of F, bonded to Ge of the surface; counted from free F2's F bonded to F", "r²SCAN": -7.62, "HSE06": -7.65, "PBEsol": -7.74}], "agreement": {"margin": 0.1, "all methods": {"on_each_member's_sign": {"agree": 3, "disagree": 0}, "on_each_pair's_order": {"agree": 3, "disagree": 0}}, "HSE06 against r²SCAN": {"on_each_member's_sign": {"agree": 3, "disagree": 0}, "on_each_pair's_order": {"agree": 3, "disagree": 0}, "mean_difference": -0.0467, "mean_absolute_difference_as_percent_of_the_mean_size": 0.7, "mean_absolute_difference_in_changes_between_members_as_percent_of_their_mean_size": 2.0}, "PBEsol against r²SCAN": {"on_each_member's_sign": {"agree": 3, "disagree": 0}, "on_each_pair's_order": {"agree": 3, "disagree": 0}, "mean_difference": -0.147, "mean_absolute_difference_as_percent_of_the_mean_size": 2.2, "mean_absolute_difference_in_changes_between_members_as_percent_of_their_mean_size": 3.3}}}, {"quantity": "shift from the substrate's own line, of a surface atom that the species has changed, in eV", "methods_and_checks": ["Plane-wave PAW DFT in VASP 6.6.1, as the difference of total energies with and without a core hole, corrected on a surface for the hole's periodic images. Each functional takes the same structure, which r²SCAN+rVV10 in our DFT code relaxed, mostly from a learned potential's proposal. Each element's binding energies are tied to one measured line, so the functionals' agreement on their size shows little, and it's their changes between members that test them. The runs have a frozen core, and on our test molecules r²SCAN's 2p shifts of Al, Si, P and S were on average 6 to 7% larger than all-electron PySCF's, by up to 0.6 eV, and some metals' were off by as large a share or more. A small shift whose initial- and final-state parts nearly cancel can be off by a larger one. A member with unlike atoms of an element gives the sort that its note names. Unless the quantity names an element, that atom can be of another element from one member to the next, as the one that binds comes first. Outside metals each face has its own zero, its vacuum level, so a change of binding energy between faces includes that of their potentials, and spectra wouldn't show it as it stands. Members can differ in their site and coverage, and their own records have the known errors."], "members": [{"member": "Si(100)-(2×1), with one OH and one H on each dimer, and every OH on the same side of the row", "note": "2p3/2 of surface Si bonded to H and 2 Si, and to F of the species", "r²SCAN": 1.33, "HSE06": 1.32, "PBEsol": 1.16}, {"member": "Si₀.₅Ge₀.₅(100), with OH on each dimer's Si and H on its Ge, on alternate sides of the row", "note": "2p3/2 of surface Si bonded to O and Ge, and to 2 F of the species", "r²SCAN": 2.95, "HSE06": 2.92, "PBEsol": 2.66}, {"member": "Ge(100)-(2×1), with one OH and one H on each dimer, and every OH on the same side of the row", "note": "3d5/2 of surface Ge bonded to O and 2 Ge, and to F of the species", "r²SCAN": 1.18, "HSE06": 1.22, "PBEsol": 1.07}], "agreement": {"margin": 0.1, "all methods": {"on_each_member's_sign": {"agree": 3, "disagree": 0}, "on_each_pair's_order": {"agree": 2, "disagree": 0, "too_close_to_tell": 1}}, "HSE06 against r²SCAN": {"on_each_member's_sign": {"agree": 3, "disagree": 0}, "on_each_pair's_order": {"agree": 2, "disagree": 0, "too_close_to_tell": 1}, "mean_difference": 0.0, "mean_absolute_difference_as_percent_of_the_mean_size": 1.5, "mean_absolute_difference_in_changes_between_members_as_percent_of_their_mean_size": 4.0}, "PBEsol against r²SCAN": {"on_each_member's_sign": {"agree": 3, "disagree": 0}, "on_each_pair's_order": {"agree": 2, "disagree": 0, "too_close_to_tell": 1}, "mean_difference": -0.19, "mean_absolute_difference_as_percent_of_the_mean_size": 10.4, "mean_absolute_difference_in_changes_between_members_as_percent_of_their_mean_size": 10.2}}}]}